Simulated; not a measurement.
{"formula": "AuSb2H4F16", "space_group": "P-1", "property": "magnetic ground state among collinear orders", "method": {"name": "r²SCAN+rVV10", "program": "dft", "known_error": "On insulators without a U in our tests, it told rightly whether a magnet has a net moment or is an antiferromagnet in 124 of 135, missed measured ordered moments by 0.4 μB on average, and gave an order to 9 of 22 that really have none. Its competing phases and elements may have used any of our builds. Put on one zero, their energies agreed within 0.13 meV per atom in nine of ten, but about one magnetic run in fifty ended in another state."}, "notes": ["The moments are spins alone, and a site's is that within a sphere whose radius is about 0.4 of its atom's shortest bond.", "A label such as F3 counts that element's sites, in the structure's order.", "The values with spin–orbit coupling rest on a further run, with no atom moved and the spins started along c. All the others leave it out.", "Without a U, the gap in r²SCAN+rVV10 of a compound with moments on an open d shell can be several times too narrow.", "With spin–orbit coupling a gap in r²SCAN+rVV10 is usually too narrow, so it needn't be nearer the real one than the gap without."], "caution": "Some of these results are doubtful; see the notes after them.", "values": {"magnetic_order": "ferromagnetic", "kind_of_order_is_decided_in_this_method": false, "net_moment_μB_per_formula_unit": 1.0, "magnetisation_T": 0.042, "site_moments_μB": {"Au": 0.62, "F3": 0.05, "F5": 0.08}, "with_spin_orbit": {"sizes_of_spin_moments_μB": {"Au": 0.59}, "net_spin_moment_μB_per_formula_unit": 0.95}, "without_it_on_the_same_k_points": {"sizes_of_spin_moments_μB": {"Au": 0.62}, "net_spin_moment_μB_per_formula_unit": 1.0}, "list_of_orders": [{"order": "spins opposed in none of the Au–Au pairs at 5.49 Å, all at 5.51 Å and all at 9.11 Å", "energy_meV_per_magnetic_atom": -0.3}, {"order": "spins opposed in all of the Au–Au pairs at 5.49 Å, all at 5.51 Å and none at 9.11 Å", "energy_meV_per_magnetic_atom": -0.3}, {"order": "spins opposed in all of the Au–Au pairs at 5.49 Å, all at 5.51 Å and all at 9.11 Å", "energy_meV_per_magnetic_atom": -0.3}, {"order": "spins opposed in none of the Au–Au pairs at 5.49 Å, all at 5.51 Å and none at 9.11 Å", "energy_meV_per_magnetic_atom": -0.3}, {"order": "parallel spins", "energy_meV_per_magnetic_atom": 0}]}, "structure": {"cell": {"a": 5.509, "b": 5.492, "c": 9.115, "alpha": 90.09, "beta": 84.5, "gamma": 87.93}, "sites": [["Au", "1a", 0, 0, 0], ["Sb", "2i", 0.4249, 0.2932, 0.7383], ["H", "2i", 0.0871, 0.2545, 0.462], ["H", "2i", 0.123, 0.2276, 0.2457], ["F", "2i", 0.0043, 0.7224, 0.6227], ["F", "2i", 0.1767, 0.233, 0.6109], ["F", "2i", 0.208, 0.1891, 0.1451], ["F", "2i", 0.1818, 0.4561, 0.8652], ["F", "2i", 0.3093, -0.0075, 0.8385], ["F", "2i", 0.3492, 0.6878, 0.1202], ["F", "2i", 0.3535, 0.9015, 0.3828], ["F", "2i", 0.4783, 0.4186, 0.3554]], "relaxed_in": "r²SCAN+rVV10", "starting_structure": "a measured one from the Crystallography Open Database"}, "ground_state": {"method": "r²SCAN+rVV10", "program": "dft", "energy_above_hull_meV_per_atom": 0}, "notes_on_the_results": {"notes": ["By their coarse meshes of k-points, the list's energies can be several meV off.", "The lowest orders that were compared lie within 1 meV per magnetic atom of each other, so in this method the crystal would order only below about 10 K, if at all, unless other pairs of spins couple more strongly.", "Its volume ends 8% smaller and its cell's b ends 6% shorter than in the measured structure from which it began. The calculation leaves out thermal and zero-point expansion.", "The magnetic order is undecided, since the lowest states are too close to rank with confidence. One of them has opposed spins and no net moment, and the values are for another.", "No state is clearly lower than this one, of those found from nine collinear starts. The list's distances and energies, per Au, are from rougher runs with fewer k-points, on the structure relaxed from parallel spins. With the full k-points, and relaxed only where that promised a gain, the best other state lies 0.3 meV per Au lower. That is so slight that parallel spins are shown by convention. The gap depends on the order: in r²SCAN+rVV10 and on the same k-points, another state, with opposed spins and no net moment, has a gap that is 0.08 eV wider. The list leaves out further states, from 0.0 up."]}}